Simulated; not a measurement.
{"material": "amorphous Hf₀.₆La₀.₄O₁.₁N₀.₄₇ on GaN", "family": "amorphous insulators on GaN and silicon carbide", "design": {"channel": "GaN", "host": "Hf", "guest": "La", "share": 0.4, "nitrogen": 0.3}, "what": "one periodic stack of amorphous Hf₀.₆La₀.₄O₁.₁N₀.₄₇ and GaN(0001), with two interfaces", "formula": "Ga120Hf24La16H18N142O48", "method": "Quenched from the melt with the learned potential PET-MAD, and partly relaxed in r²SCAN with the channel's inner planes held. The barriers use this stack's line-up, HSE06 edges for the channel, and dielectric-dependent PBE0 edges for the vibrating glass. The channel is two mirrored halves, whose backs are capped with hydrogen and face each other across a gap.", "check_against_measurements": {"summary": "Barriers for holes were compared with 18 photoemission values from three groups, mostly of simple oxides on GaN. A change of insulator within one group's values was 0.63 eV off, against 1.03 eV for predicting no change, but among the metal oxides alone it was hardly better than predicting no change. Barriers for electrons failed the same check (1.6 eV off, no better than no change), and oxynitrides, the interface's own dipole and the other properties are unchecked.", "properties": {"barrier for holes": {"bar": "missed, with an error in a change of 0.63 eV, where 0.5 was allowed and predicting no change gives 1.03", "least_change_taken_as_resolved": "0.65 eV"}}, "failed": {"barrier for electrons": "an error in a change of 1.63 eV, against a bar of 0.50 and 1.60 for predicting no change"}}, "known_limit": "Against 12 measured cases on GaN and SiC, ten of this method's conduction edges were within about 0.8 eV, as often high as low. MgO's was about 3 eV too low, and that of an oxide of Al and Ti 1.5 eV too high. So a change in the barrier for electrons between insulators was no better than predicting none.", "caveats": ["By our own rule, a cell is partly crystallised if its cations' strongest Bragg peak is over half a perfect crystal's. Glassy ones have 0.15 to 0.4 of it, and some lie between.", "The hybrid's gaps of these glasses can miss those of real films by about 2 eV either way. Silica's is 9.9 eV against a measured 8.9 (Afanas'ev and Stesmans, 2000), and MgO's barriers on GaN are 2.3 eV for holes and 0.1 for electrons, against a measured 1.2 and 2.8 (Supardan and colleagues, 2019)."], "against_photoemission": "This very pair wasn't compared. In the check's HfO₂ on GaN, the barrier for holes is 0.31 eV above the median of 2 series of measurements (whose values span 1.3 eV). Nitrogen moves the valence edge, and this design may miss by another amount.", "quench_ps": 13.8, "partly_crystallised": false, "strongest_bragg_peak_of_the_cations": 0.372, "barriers_ev": {"electrons": 1.759, "holes": -0.861}, "r2scan_gap_at_one_k_point_ev": 1.23, "largest_force_left_ev_angstrom": 0.176, "structure_from_learned_potential": {"lattice_angstrom": [[9.567, 5.524, 0.0], [-9.567, 5.524, 0.0], [0.0, 0.0, 47.204]], "sites_fractional": [["Ga", 0.0072, 0.5066, 0.5973], ["Ga", 0.1718, 0.8382, 0.5981], ["Ga", 0.0027, 0.9995, 0.5969], ["Ga", 0.1683, 0.3339, 0.5867], ["Ga", 0.3415, 0.6673, 0.5956], ["Ga", 0.3395, 0.177, 0.592], ["Ga", 0.5074, 0.5044, 0.5931], ["Ga", 0.6706, 0.8378, 0.593], ["Ga", 0.5017, 0.0028, 0.5865], ["Ga", 0.6704, 0.3389, 0.5937], ["Ga", 0.8385, 0.6695, 0.5964], ["Ga", 0.8352, 0.1686, 0.5938], ["N", 0.1747, 0.6718, 0.5829], ["N", 0.3354, 0.0054, 0.5806], ["N", 0.166, 0.1656, 0.58], ["N", 0.3371, 0.501, 0.5803], ["N", 0.5015, 0.8349, 0.58], ["N", 0.5061, 0.3389, 0.5791], ["N", 0.6731, 0.6721, 0.5806], ["N", 0.8394, 0.0041, 0.5808], ["N", 0.6699, 0.1703, 0.5802], ["N", 0.8405, 0.5033, 0.5816], ["N", 0.0056, 0.836, 0.5819], ["N", 0.0018, 0.3376, 0.5812], ["Ga", 0.1673, 0.6676, 0.5407], ["Ga", 0.3309, 0.9994, 0.5386], ["Ga", 0.1654, 0.1641, 0.5383], ["Ga", 0.3355, 0.5018, 0.5383], ["Ga", 0.5001, 0.8317, 0.5382], ["Ga", 0.5012, 0.3343, 0.5385], ["Ga", 0.6688, 0.6675, 0.5393], ["Ga", 0.835, 0.0004, 0.5395], ["Ga", 0.6685, 0.1689, 0.5382], ["Ga", 0.8351, 0.5016, 0.54], ["Ga", 0.0005, 0.8333, 0.5404], ["Ga", 0.9986, 0.3347, 0.5388], ["N", 0.0, 0.5, 0.5258], ["N", 0.1667, 0.8333, 0.5258], ["N", 0.0, 0.0, 0.5258], ["N", 0.1667, 0.3333, 0.5258], ["N", 0.3333, 0.6667, 0.5258], ["N", 0.3333, 0.1667, 0.5258], ["N", 0.5, 0.5, 0.5258], ["N", 0.6667, 0.8333, 0.5258], ["N", 0.5, 0.0, 0.5258], ["N", 0.6667, 0.3333, 0.5258], ["N", 0.8333, 0.6667, 0.5258], ["N", 0.8333, 0.1667, 0.5258], ["Ga", 0.0, 0.5, 0.4844], ["Ga", 0.1667, 0.8333, 0.4844], ["Ga", 0.0, 0.0, 0.4844], ["Ga", 0.1667, 0.3333, 0.4844], ["Ga", 0.3333, 0.6667, 0.4844], ["Ga", 0.3333, 0.1667, 0.4844], ["Ga", 0.5, 0.5, 0.4844], ["Ga", 0.6667, 0.8333, 0.4844], ["Ga", 0.5, 0.0, 0.4844], ["Ga", 0.6667, 0.3333, 0.4844], ["Ga", 0.8333, 0.6667, 0.4844], ["Ga", 0.8333, 0.1667, 0.4844], ["N", 0.1667, 0.6667, 0.4708], ["N", 0.3333, 1.0, 0.4708], ["N", 0.1667, 0.1667, 0.4708], ["N", 0.3333, 0.5, 0.4708], ["N", 0.5, 0.8333, 0.4708], ["N", 0.5, 0.3333, 0.4708], ["N", 0.6667, 0.6667, 0.4708], ["N", 0.8333, 1.0, 0.4708], ["N", 0.6667, 0.1667, 0.4708], ["N", 0.8333, 0.5, 0.4708], ["N", 0.0, 0.8333, 0.4708], ["N", 1.0, 0.3333, 0.4708], ["Ga", 0.1667, 0.6667, 0.4293], ["Ga", 0.3333, 1.0, 0.4293], ["Ga", 0.1667, 0.1667, 0.4293], ["Ga", 0.3333, 0.5, 0.4293], ["Ga", 0.5, 0.8333, 0.4293], ["Ga", 0.5, 0.3333, 0.4293], ["Ga", 0.6667, 0.6667, 0.4293], ["Ga", 0.8333, 1.0, 0.4293], ["Ga", 0.6667, 0.1667, 0.4293], ["Ga", 0.8333, 0.5, 0.4293], ["Ga", 0.0, 0.8333, 0.4293], ["Ga", 1.0, 0.3333, 0.4293], ["N", 0.0, 0.5, 0.4158], ["N", 0.1667, 0.8333, 0.4158], ["N", 0.0, 0.0, 0.4158], ["N", 0.1667, 0.3333, 0.4158], ["N", 0.3333, 0.6667, 0.4158], ["N", 0.3333, 0.1667, 0.4158], ["N", 0.5, 0.5, 0.4158], ["N", 0.6667, 0.8333, 0.4158], ["N", 0.5, 0.0, 0.4158], ["N", 0.6667, 0.3333, 0.4158], ["N", 0.8333, 0.6667, 0.4158], ["N", 0.8333, 0.1667, 0.4158], ["Ga", 0.0, 0.5, 0.3743], ["Ga", 0.1667, 0.8333, 0.3743], ["Ga", 0.0, 0.0, 0.3743], ["Ga", 0.1667, 0.3333, 0.3743], ["Ga", 0.3333, 0.6667, 0.3743], ["Ga", 0.3333, 0.1667, 0.3743], ["Ga", 0.5, 0.5, 0.3743], ["Ga", 0.6667, 0.8333, 0.3743], ["Ga", 0.5, 0.0, 0.3743], ["Ga", 0.6667, 0.3333, 0.3743], ["Ga", 0.8333, 0.6667, 0.3743], ["Ga", 0.8333, 0.1667, 0.3743], ["N", 0.1667, 0.6667, 0.3608], ["N", 0.3333, 1.0, 0.3608], ["N", 0.1667, 0.1667, 0.3608], ["N", 0.3333, 0.5, 0.3608], ["N", 0.5, 0.8333, 0.3608], ["N", 0.5, 0.3333, 0.3608], ["N", 0.6667, 0.6667, 0.3608], ["N", 0.8333, 1.0, 0.3608], ["N", 0.6667, 0.1667, 0.3608], ["N", 0.8333, 0.5, 0.3608], ["N", 0.0, 0.8333, 0.3608], ["N", 1.0, 0.3333, 0.3608], ["H", 0.3333, 1.0, 0.3391], ["H", 0.1667, 0.1667, 0.3391], ["H", 0.3333, 0.5, 0.3391], ["H", 0.5, 0.8333, 0.3391], ["H", 0.6667, 0.6667, 0.3391], ["H", 0.6667, 0.1667, 0.3391], ["H", 0.8333, 0.5, 0.3391], ["H", 0.0, 0.8333, 0.3391], ["H", 1.0, 0.3333, 0.3391], ["Ga", 0.9925, 0.4924, 0.0015], ["Ga", 0.164, 0.8286, 0.0098], ["Ga", 0.0059, 0.0005, 0.999], ["Ga", 0.1685, 0.3367, 0.9992], ["Ga", 0.3291, 0.6694, 0.9964], ["Ga", 0.3323, 0.1683, 0.0084], ["Ga", 0.5031, 0.5099, 0.9979], ["Ga", 0.6641, 0.8345, 0.0015], ["Ga", 0.4937, 0.0011, 0.9981], ["Ga", 0.6657, 0.3317, 0.9999], ["Ga", 0.8315, 0.6654, 0.998], ["Ga", 0.8345, 0.163, 0.9993], ["N", 0.1619, 0.6605, 0.0144], ["N", 0.33, 1.0, 0.0156], ["N", 0.1657, 0.1687, 0.0143], ["N", 0.3348, 0.5058, 0.0123], ["N", 0.4956, 0.8355, 0.0132], ["N", 0.4991, 0.3372, 0.0128], ["N", 0.6687, 0.6688, 0.0136], ["N", 0.837, 0.9966, 0.0135], ["N", 0.6653, 0.1639, 0.0127], ["N", 0.829, 0.4997, 0.0139], ["N", 0.9977, 0.8318, 0.0137], ["N", 0.0002, 0.3299, 0.0139], ["Ga", 0.1668, 0.6628, 0.0562], ["Ga", 0.3355, 0.0004, 0.0575], ["Ga", 0.1642, 0.1672, 0.056], ["Ga", 0.3341, 0.5013, 0.054], ["Ga", 0.4989, 0.8332, 0.0545], ["Ga", 0.5027, 0.3369, 0.0556], ["Ga", 0.6669, 0.6669, 0.0548], ["Ga", 0.8334, 0.9996, 0.0548], ["Ga", 0.6671, 0.1661, 0.0544], ["Ga", 0.833, 0.5005, 0.055], ["Ga", 0.9965, 0.833, 0.0559], ["Ga", 0.9998, 0.3321, 0.055], ["N", 0.0, 0.5, 0.0686], ["N", 0.1667, 0.8333, 0.0686], ["N", 0.0, 0.0, 0.0686], ["N", 0.1667, 0.3333, 0.0686], ["N", 0.3333, 0.6667, 0.0686], ["N", 0.3333, 0.1667, 0.0686], ["N", 0.5, 0.5, 0.0686], ["N", 0.6667, 0.8333, 0.0686], ["N", 0.5, 0.0, 0.0686], ["N", 0.6667, 0.3333, 0.0686], ["N", 0.8333, 0.6667, 0.0686], ["N", 0.8333, 0.1667, 0.0686], ["Ga", 0.0, 0.5, 0.11], ["Ga", 0.1667, 0.8333, 0.11], ["Ga", 0.0, 0.0, 0.11], ["Ga", 0.1667, 0.3333, 0.11], ["Ga", 0.3333, 0.6667, 0.11], ["Ga", 0.3333, 0.1667, 0.11], ["Ga", 0.5, 0.5, 0.11], ["Ga", 0.6667, 0.8333, 0.11], ["Ga", 0.5, 0.0, 0.11], ["Ga", 0.6667, 0.3333, 0.11], ["Ga", 0.8333, 0.6667, 0.11], ["Ga", 0.8333, 0.1667, 0.11], ["N", 0.1667, 0.6667, 0.1236], ["N", 0.3333, 1.0, 0.1236], ["N", 0.1667, 0.1667, 0.1236], ["N", 0.3333, 0.5, 0.1236], ["N", 0.5, 0.8333, 0.1236], ["N", 0.5, 0.3333, 0.1236], ["N", 0.6667, 0.6667, 0.1236], ["N", 0.8333, 1.0, 0.1236], ["N", 0.6667, 0.1667, 0.1236], ["N", 0.8333, 0.5, 0.1236], ["N", 0.0, 0.8333, 0.1236], ["N", 1.0, 0.3333, 0.1236], ["Ga", 0.1667, 0.6667, 0.1651], ["Ga", 0.3333, 1.0, 0.1651], ["Ga", 0.1667, 0.1667, 0.1651], ["Ga", 0.3333, 0.5, 0.1651], ["Ga", 0.5, 0.8333, 0.1651], ["Ga", 0.5, 0.3333, 0.1651], ["Ga", 0.6667, 0.6667, 0.1651], ["Ga", 0.8333, 1.0, 0.1651], ["Ga", 0.6667, 0.1667, 0.1651], ["Ga", 0.8333, 0.5, 0.1651], ["Ga", 0.0, 0.8333, 0.1651], ["Ga", 1.0, 0.3333, 0.1651], ["N", 0.0, 0.5, 0.1786], ["N", 0.1667, 0.8333, 0.1786], ["N", 0.0, 0.0, 0.1786], ["N", 0.1667, 0.3333, 0.1786], ["N", 0.3333, 0.6667, 0.1786], ["N", 0.3333, 0.1667, 0.1786], ["N", 0.5, 0.5, 0.1786], ["N", 0.6667, 0.8333, 0.1786], ["N", 0.5, 0.0, 0.1786], ["N", 0.6667, 0.3333, 0.1786], ["N", 0.8333, 0.6667, 0.1786], ["N", 0.8333, 0.1667, 0.1786], ["Ga", 0.0, 0.5, 0.2201], ["Ga", 0.1667, 0.8333, 0.2201], ["Ga", 0.0, 0.0, 0.2201], ["Ga", 0.1667, 0.3333, 0.2201], ["Ga", 0.3333, 0.6667, 0.2201], ["Ga", 0.3333, 0.1667, 0.2201], ["Ga", 0.5, 0.5, 0.2201], ["Ga", 0.6667, 0.8333, 0.2201], ["Ga", 0.5, 0.0, 0.2201], ["Ga", 0.6667, 0.3333, 0.2201], ["Ga", 0.8333, 0.6667, 0.2201], ["Ga", 0.8333, 0.1667, 0.2201], ["N", 0.1667, 0.6667, 0.2336], ["N", 0.3333, 1.0, 0.2336], ["N", 0.1667, 0.1667, 0.2336], ["N", 0.3333, 0.5, 0.2336], ["N", 0.5, 0.8333, 0.2336], ["N", 0.5, 0.3333, 0.2336], ["N", 0.6667, 0.6667, 0.2336], ["N", 0.8333, 1.0, 0.2336], ["N", 0.6667, 0.1667, 0.2336], ["N", 0.8333, 0.5, 0.2336], ["N", 0.0, 0.8333, 0.2336], ["N", 1.0, 0.3333, 0.2336], ["H", 0.3333, 1.0, 0.2553], ["H", 0.1667, 0.1667, 0.2553], ["H", 0.3333, 0.5, 0.2553], ["H", 0.5, 0.8333, 0.2553], ["H", 0.6667, 0.6667, 0.2553], ["H", 0.6667, 0.1667, 0.2553], ["H", 0.8333, 0.5, 0.2553], ["H", 0.0, 0.8333, 0.2553], ["H", 1.0, 0.3333, 0.2553], ["Hf", 0.9002, 0.7584, 0.6713], ["O", 0.6567, 0.3323, 0.6324], ["O", 0.0375, 0.2345, 0.9092], ["O", 0.3364, 0.209, 0.6303], ["O", 0.6039, 0.019, 0.8263], ["Hf", 0.1107, 0.9904, 0.7311], ["Hf", 0.5573, 0.175, 0.9321], ["N", 0.308, 0.6925, 0.9574], ["O", 0.2302, 0.8885, 0.8872], ["O", 0.4819, 0.4237, 0.8613], ["O", 0.7745, 0.9594, 0.7914], ["O", 0.6429, 0.6792, 0.7395], ["La", 0.149, 0.4963, 0.9302], ["O", 0.3207, 0.4795, 0.901], ["O", 0.3776, 0.3934, 0.7861], ["La", 0.1883, 0.8894, 0.9351], ["La", 0.18, 0.4652, 0.8065], ["O", 0.8662, 0.3389, 0.7338], ["O", 0.6619, 0.6564, 0.8062], ["O", 0.8565, 0.1212, 0.6884], ["N", 0.3647, 0.1393, 0.9193], ["O", 0.0861, 0.9256, 0.6899], ["La", 0.3622, 0.3493, 0.9317], ["La", 0.3565, 0.5888, 0.7313], ["N", 0.8001, 0.281, 0.8012], ["Hf", 0.1997, 0.0316, 0.654], ["O", 0.6395, 0.3184, 0.685], ["O", 0.1029, 0.4435, 0.8606], ["O", 0.9656, 0.4617, 0.9632], ["O", 0.6181, 0.0995, 0.7318], ["O", 0.6331, 0.3856, 0.8258], ["Hf", 0.4934, 0.8503, 0.942], ["La", 0.5485, 0.7954, 0.8069], ["Hf", 0.8364, 0.0065, 0.6534], ["O", 0.6637, 0.8535, 0.6316], ["Hf", 0.9467, 0.0762, 0.9363], ["O", 0.85, 0.1348, 0.962], ["La", 0.8583, 0.7939, 0.7768], ["N", 0.0316, 0.6269, 0.9136], ["O", 0.2243, 0.2254, 0.7314], ["Hf", 0.5408, 0.1633, 0.8253], ["N", 0.1998, 0.8672, 0.6374], ["Hf", 0.1446, 0.077, 0.8223], ["N", 0.5508, 0.1924, 0.8694], ["N", 0.0096, 0.0095, 0.6377], ["Hf", 0.0665, 0.2484, 0.8667], ["N", 0.4435, 0.9989, 0.9596], ["O", 0.5019, 0.1729, 0.7823], ["Hf", 0.3677, 0.2438, 0.7606], ["Hf", 0.5055, 0.4807, 0.8189], ["Hf", 0.8456, 0.1293, 0.8148], ["N", 0.5195, 0.5011, 0.6859], ["Hf", 0.8486, 0.4822, 0.8114], ["O", 0.3829, 0.7496, 0.7686], ["Hf", 0.8566, 0.5157, 0.9379], ["O", 0.5269, 0.532, 0.959], ["N", 0.8084, 0.5104, 0.7713], ["O", 0.6471, 0.7985, 0.8568], ["N", 0.0745, 0.8193, 0.7545], ["Hf", 0.3287, 0.0897, 0.8748], ["O", 0.0261, 0.5034, 0.6363], ["Hf", 0.5039, 0.1639, 0.7117], ["La", 0.8491, 0.8085, 0.8692], ["Hf", 0.6599, 0.5314, 0.7165], ["O", 0.0585, 0.0142, 0.9606], ["La", 0.2897, 0.9127, 0.7784], ["O", 0.6546, 0.3302, 0.9612], ["La", 0.0074, 0.5863, 0.7367], ["N", 0.6572, 0.5991, 0.8978], ["O", 0.8247, 0.166, 0.6327], ["N", 0.8589, 0.6053, 0.6998], ["La", 0.7054, 0.9152, 0.7209], ["O", 0.2019, 0.0819, 0.7804], ["N", 0.1758, 0.141, 0.8653], ["O", 0.8447, 0.6643, 0.6348], ["O", 0.3298, 0.0523, 0.7362], ["N", 0.5566, 0.3334, 0.7371], ["O", 0.849, 0.5653, 0.8547], ["O", 0.478, 0.7703, 0.9024], ["La", 0.0168, 0.2429, 0.7309], ["N", 0.8422, 0.6729, 0.9579], ["La", 0.6345, 0.9896, 0.8765], ["O", 0.1861, 0.3346, 0.9607], ["Hf", 0.6592, 0.4224, 0.8736], ["O", 0.3741, 0.1515, 0.679], ["N", 0.8331, 0.897, 0.9138], ["Hf", 0.7044, 0.7084, 0.9361], ["O", 0.3771, 0.6586, 0.6337], ["O", 0.7206, 0.3701, 0.9097], ["N", 0.9301, 0.9928, 0.7392], ["O", 0.8607, 0.1144, 0.8578], ["Hf", 0.7094, 0.2943, 0.7607], ["Hf", 0.5084, 0.3462, 0.6567], ["O", 0.9816, 0.8884, 0.8236], ["La", 0.0967, 0.6527, 0.8659], ["N", 0.06, 0.2171, 0.818], ["Hf", 0.5503, 0.6751, 0.6605], ["O", 0.1534, 0.4475, 0.7577], ["O", 0.0589, 0.5952, 0.814], ["N", 0.4031, 0.5831, 0.8337], ["O", 0.4599, 0.7393, 0.69], ["N", 0.7546, 0.8158, 0.6791], ["O", 0.6391, 0.8234, 0.9619], ["Hf", 0.4828, 0.6093, 0.8765], ["O", 0.6283, 0.0487, 0.9205], ["La", 0.8388, 0.345, 0.6645], ["La", 0.2272, 0.6855, 0.6622], ["O", 0.5224, 0.5103, 0.6316], ["O", 0.1612, 0.5571, 0.7038], ["N", 0.3259, 0.0476, 0.8294]]}, "structure_after_r2scan": {"lattice_angstrom": [[9.567, 5.524, 0.0], [-9.567, 5.524, 0.0], [0.0, 0.0, 47.204]], "sites_fractional": [["Ga", 0.0039, 0.5049, 0.5978], ["Ga", 0.171, 0.8385, 0.598], ["Ga", 0.0003, 0.9997, 0.5971], ["Ga", 0.1675, 0.3335, 0.5877], ["Ga", 0.3387, 0.6666, 0.5958], ["Ga", 0.3382, 0.176, 0.5922], ["Ga", 0.5055, 0.5033, 0.5938], ["Ga", 0.6679, 0.8364, 0.5935], ["Ga", 0.5003, 0.0025, 0.5877], ["Ga", 0.6689, 0.3397, 0.5943], ["Ga", 0.8376, 0.67, 0.5967], ["Ga", 0.8328, 0.1677, 0.5945], ["N", 0.172, 0.6701, 0.5828], ["N", 0.335, 0.0057, 0.5803], ["N", 0.1649, 0.1656, 0.5799], ["N", 0.3358, 0.5006, 0.5803], ["N", 0.4994, 0.8345, 0.5801], ["N", 0.5044, 0.3388, 0.5791], ["N", 0.6713, 0.6712, 0.5808], ["N", 0.8364, 0.0032, 0.5808], ["N", 0.6682, 0.1704, 0.5804], ["N", 0.8392, 0.5038, 0.5816], ["N", 0.0043, 0.8364, 0.5818], ["N", 0.0005, 0.3363, 0.5814], ["Ga", 0.1669, 0.6674, 0.541], ["Ga", 0.3313, 0.9996, 0.5389], ["Ga", 0.1652, 0.1643, 0.5387], ["Ga", 0.3353, 0.5016, 0.5388], ["Ga", 0.4998, 0.832, 0.5387], ["Ga", 0.5011, 0.3344, 0.5388], ["Ga", 0.6687, 0.6674, 0.5398], ["Ga", 0.8346, 0.0003, 0.5399], ["Ga", 0.6681, 0.1688, 0.5388], ["Ga", 0.8349, 0.5017, 0.5404], ["Ga", 0.0003, 0.8334, 0.5407], ["Ga", 0.9985, 0.3345, 0.5394], ["N", 0.0, 0.5, 0.5258], ["N", 0.1667, 0.8333, 0.5258], ["N", 0.0, 0.0, 0.5258], ["N", 0.1667, 0.3333, 0.5258], ["N", 0.3333, 0.6667, 0.5258], ["N", 0.3333, 0.1667, 0.5258], ["N", 0.5, 0.5, 0.5258], ["N", 0.6667, 0.8333, 0.5258], ["N", 0.5, 0.0, 0.5258], ["N", 0.6667, 0.3333, 0.5258], ["N", 0.8333, 0.6667, 0.5258], ["N", 0.8333, 0.1667, 0.5258], ["Ga", 0.0, 0.5, 0.4844], ["Ga", 0.1667, 0.8333, 0.4844], ["Ga", 0.0, 0.0, 0.4844], ["Ga", 0.1667, 0.3333, 0.4844], ["Ga", 0.3333, 0.6667, 0.4844], ["Ga", 0.3333, 0.1667, 0.4844], ["Ga", 0.5, 0.5, 0.4844], ["Ga", 0.6667, 0.8333, 0.4844], ["Ga", 0.5, 0.0, 0.4844], ["Ga", 0.6667, 0.3333, 0.4844], ["Ga", 0.8333, 0.6667, 0.4844], ["Ga", 0.8333, 0.1667, 0.4844], ["N", 0.1667, 0.6667, 0.4708], ["N", 0.3333, 1.0, 0.4708], ["N", 0.1667, 0.1667, 0.4708], ["N", 0.3333, 0.5, 0.4708], ["N", 0.5, 0.8333, 0.4708], ["N", 0.5, 0.3333, 0.4708], ["N", 0.6667, 0.6667, 0.4708], ["N", 0.8333, 1.0, 0.4708], ["N", 0.6667, 0.1667, 0.4708], ["N", 0.8333, 0.5, 0.4708], ["N", 0.0, 0.8333, 0.4708], ["N", 1.0, 0.3333, 0.4708], ["Ga", 0.1667, 0.6667, 0.4293], ["Ga", 0.3333, 1.0, 0.4293], ["Ga", 0.1667, 0.1667, 0.4293], ["Ga", 0.3333, 0.5, 0.4293], ["Ga", 0.5, 0.8333, 0.4293], ["Ga", 0.5, 0.3333, 0.4293], ["Ga", 0.6667, 0.6667, 0.4293], ["Ga", 0.8333, 1.0, 0.4293], ["Ga", 0.6667, 0.1667, 0.4293], ["Ga", 0.8333, 0.5, 0.4293], ["Ga", 0.0, 0.8333, 0.4293], ["Ga", 1.0, 0.3333, 0.4293], ["N", 0.0, 0.5, 0.4158], ["N", 0.1667, 0.8333, 0.4158], ["N", 0.0, 0.0, 0.4158], ["N", 0.1667, 0.3333, 0.4158], ["N", 0.3333, 0.6667, 0.4158], ["N", 0.3333, 0.1667, 0.4158], ["N", 0.5, 0.5, 0.4158], ["N", 0.6667, 0.8333, 0.4158], ["N", 0.5, 0.0, 0.4158], ["N", 0.6667, 0.3333, 0.4158], ["N", 0.8333, 0.6667, 0.4158], ["N", 0.8333, 0.1667, 0.4158], ["Ga", 0.0, 0.5, 0.3743], ["Ga", 0.1667, 0.8333, 0.3743], ["Ga", 0.0, 0.0, 0.3743], ["Ga", 0.1667, 0.3333, 0.3743], ["Ga", 0.3333, 0.6667, 0.3743], ["Ga", 0.3333, 0.1667, 0.3743], ["Ga", 0.5, 0.5, 0.3743], ["Ga", 0.6667, 0.8333, 0.3743], ["Ga", 0.5, 0.0, 0.3743], ["Ga", 0.6667, 0.3333, 0.3743], ["Ga", 0.8333, 0.6667, 0.3743], ["Ga", 0.8333, 0.1667, 0.3743], ["N", 0.1667, 0.6667, 0.3608], ["N", 0.3333, 1.0, 0.3608], ["N", 0.1667, 0.1667, 0.3608], ["N", 0.3333, 0.5, 0.3608], ["N", 0.5, 0.8333, 0.3608], ["N", 0.5, 0.3333, 0.3608], ["N", 0.6667, 0.6667, 0.3608], ["N", 0.8333, 1.0, 0.3608], ["N", 0.6667, 0.1667, 0.3608], ["N", 0.8333, 0.5, 0.3608], ["N", 0.0, 0.8333, 0.3608], ["N", 1.0, 0.3333, 0.3608], ["H", 0.3333, 1.0, 0.3391], ["H", 0.1667, 0.1667, 0.3391], ["H", 0.3333, 0.5, 0.3391], ["H", 0.5, 0.8333, 0.3391], ["H", 0.6667, 0.6667, 0.3391], ["H", 0.6667, 0.1667, 0.3391], ["H", 0.8333, 0.5, 0.3391], ["H", 0.0, 0.8333, 0.3391], ["H", 1.0, 0.3333, 0.3391], ["Ga", 0.9909, 0.4898, 0.0005], ["Ga", 0.1675, 0.8297, 0.0073], ["Ga", 0.0026, 0.9983, 0.0004], ["Ga", 0.1662, 0.332, 0.9976], ["Ga", 0.3276, 0.6624, 0.9964], ["Ga", 0.3304, 0.1651, 0.0071], ["Ga", 0.5029, 0.5062, 0.9983], ["Ga", 0.661, 0.8324, 1.0], ["Ga", 0.4937, 0.9979, 0.9983], ["Ga", 0.6625, 0.3267, 0.0], ["Ga", 0.8309, 0.6627, 0.9976], ["Ga", 0.8325, 0.1613, 0.9989], ["N", 0.1603, 0.6591, 0.0137], ["N", 0.3306, 0.9993, 0.0159], ["N", 0.165, 0.167, 0.0145], ["N", 0.3325, 0.4987, 0.0123], ["N", 0.4941, 0.831, 0.0133], ["N", 0.4978, 0.3341, 0.0133], ["N", 0.669, 0.6689, 0.0132], ["N", 0.8332, 0.9939, 0.0135], ["N", 0.665, 0.1615, 0.0131], ["N", 0.8272, 0.4965, 0.0137], ["N", 0.9985, 0.8291, 0.0135], ["N", 0.9995, 0.328, 0.0135], ["Ga", 0.1664, 0.6633, 0.0554], ["Ga", 0.3348, 0.0001, 0.057], ["Ga", 0.1649, 0.1677, 0.0557], ["Ga", 0.3333, 0.5, 0.0536], ["Ga", 0.4991, 0.8326, 0.0542], ["Ga", 0.5018, 0.3361, 0.0553], ["Ga", 0.6672, 0.6675, 0.0543], ["Ga", 0.8324, 0.999, 0.0546], ["Ga", 0.667, 0.1658, 0.0543], ["Ga", 0.8327, 0.5002, 0.0546], ["Ga", 0.9976, 0.8323, 0.0553], ["Ga", 0.0, 0.3319, 0.0545], ["N", 0.0, 0.5, 0.0686], ["N", 0.1667, 0.8333, 0.0686], ["N", 0.0, 0.0, 0.0686], ["N", 0.1667, 0.3333, 0.0686], ["N", 0.3333, 0.6667, 0.0686], ["N", 0.3333, 0.1667, 0.0686], ["N", 0.5, 0.5, 0.0686], ["N", 0.6667, 0.8333, 0.0686], ["N", 0.5, 0.0, 0.0686], ["N", 0.6667, 0.3333, 0.0686], ["N", 0.8333, 0.6667, 0.0686], ["N", 0.8333, 0.1667, 0.0686], ["Ga", 0.0, 0.5, 0.11], ["Ga", 0.1667, 0.8333, 0.11], ["Ga", 0.0, 0.0, 0.11], ["Ga", 0.1667, 0.3333, 0.11], ["Ga", 0.3333, 0.6667, 0.11], ["Ga", 0.3333, 0.1667, 0.11], ["Ga", 0.5, 0.5, 0.11], ["Ga", 0.6667, 0.8333, 0.11], ["Ga", 0.5, 0.0, 0.11], ["Ga", 0.6667, 0.3333, 0.11], ["Ga", 0.8333, 0.6667, 0.11], ["Ga", 0.8333, 0.1667, 0.11], ["N", 0.1667, 0.6667, 0.1236], ["N", 0.3333, 1.0, 0.1236], ["N", 0.1667, 0.1667, 0.1236], ["N", 0.3333, 0.5, 0.1236], ["N", 0.5, 0.8333, 0.1236], ["N", 0.5, 0.3333, 0.1236], ["N", 0.6667, 0.6667, 0.1236], ["N", 0.8333, 1.0, 0.1236], ["N", 0.6667, 0.1667, 0.1236], ["N", 0.8333, 0.5, 0.1236], ["N", 0.0, 0.8333, 0.1236], ["N", 1.0, 0.3333, 0.1236], ["Ga", 0.1667, 0.6667, 0.1651], ["Ga", 0.3333, 1.0, 0.1651], ["Ga", 0.1667, 0.1667, 0.1651], ["Ga", 0.3333, 0.5, 0.1651], ["Ga", 0.5, 0.8333, 0.1651], ["Ga", 0.5, 0.3333, 0.1651], ["Ga", 0.6667, 0.6667, 0.1651], ["Ga", 0.8333, 1.0, 0.1651], ["Ga", 0.6667, 0.1667, 0.1651], ["Ga", 0.8333, 0.5, 0.1651], ["Ga", 0.0, 0.8333, 0.1651], ["Ga", 1.0, 0.3333, 0.1651], ["N", 0.0, 0.5, 0.1786], ["N", 0.1667, 0.8333, 0.1786], ["N", 0.0, 0.0, 0.1786], ["N", 0.1667, 0.3333, 0.1786], ["N", 0.3333, 0.6667, 0.1786], ["N", 0.3333, 0.1667, 0.1786], ["N", 0.5, 0.5, 0.1786], ["N", 0.6667, 0.8333, 0.1786], ["N", 0.5, 0.0, 0.1786], ["N", 0.6667, 0.3333, 0.1786], ["N", 0.8333, 0.6667, 0.1786], ["N", 0.8333, 0.1667, 0.1786], ["Ga", 0.0, 0.5, 0.2201], ["Ga", 0.1667, 0.8333, 0.2201], ["Ga", 0.0, 0.0, 0.2201], ["Ga", 0.1667, 0.3333, 0.2201], ["Ga", 0.3333, 0.6667, 0.2201], ["Ga", 0.3333, 0.1667, 0.2201], ["Ga", 0.5, 0.5, 0.2201], ["Ga", 0.6667, 0.8333, 0.2201], ["Ga", 0.5, 0.0, 0.2201], ["Ga", 0.6667, 0.3333, 0.2201], ["Ga", 0.8333, 0.6667, 0.2201], ["Ga", 0.8333, 0.1667, 0.2201], ["N", 0.1667, 0.6667, 0.2336], ["N", 0.3333, 1.0, 0.2336], ["N", 0.1667, 0.1667, 0.2336], ["N", 0.3333, 0.5, 0.2336], ["N", 0.5, 0.8333, 0.2336], ["N", 0.5, 0.3333, 0.2336], ["N", 0.6667, 0.6667, 0.2336], ["N", 0.8333, 1.0, 0.2336], ["N", 0.6667, 0.1667, 0.2336], ["N", 0.8333, 0.5, 0.2336], ["N", 0.0, 0.8333, 0.2336], ["N", 1.0, 0.3333, 0.2336], ["H", 0.3333, 1.0, 0.2553], ["H", 0.1667, 0.1667, 0.2553], ["H", 0.3333, 0.5, 0.2553], ["H", 0.5, 0.8333, 0.2553], ["H", 0.6667, 0.6667, 0.2553], ["H", 0.6667, 0.1667, 0.2553], ["H", 0.8333, 0.5, 0.2553], ["H", 0.0, 0.8333, 0.2553], ["H", 1.0, 0.3333, 0.2553], ["Hf", 0.8847, 0.7466, 0.6732], ["O", 0.6542, 0.3371, 0.6323], ["O", 0.0156, 0.2326, 0.9076], ["O", 0.3311, 0.2042, 0.6301], ["O", 0.5799, 0.0089, 0.8239], ["Hf", 0.0953, 0.9788, 0.7304], ["Hf", 0.5331, 0.1579, 0.932], ["N", 0.3054, 0.6654, 0.9577], ["O", 0.1484, 0.8749, 0.8835], ["O", 0.4686, 0.4241, 0.8613], ["O", 0.754, 0.9546, 0.7885], ["O", 0.6227, 0.6706, 0.7409], ["La", 0.1346, 0.4871, 0.9282], ["O", 0.3062, 0.4725, 0.9006], ["O", 0.3661, 0.3901, 0.784], ["La", 0.0863, 0.8522, 0.9305], ["La", 0.158, 0.4606, 0.8058], ["O", 0.8449, 0.326, 0.7313], ["O", 0.6489, 0.6468, 0.8081], ["O", 0.8459, 0.1174, 0.6883], ["N", 0.3447, 0.1329, 0.9183], ["O", 0.0739, 0.9089, 0.6889], ["La", 0.369, 0.3567, 0.9304], ["La", 0.3383, 0.5746, 0.7315], ["N", 0.7847, 0.2758, 0.799], ["Hf", 0.1901, 0.0264, 0.6539], ["O", 0.6202, 0.284, 0.6829], ["O", 0.0848, 0.4391, 0.8599], ["O", 0.9511, 0.4476, 0.9629], ["O", 0.5964, 0.0826, 0.7325], ["O", 0.6079, 0.3715, 0.8249], ["Hf", 0.4728, 0.8377, 0.941], ["La", 0.5317, 0.7853, 0.8053], ["Hf", 0.8287, 0.0023, 0.6539], ["O", 0.6568, 0.8507, 0.6317], ["Hf", 0.9528, 0.086, 0.9371], ["O", 0.8388, 0.1254, 0.9618], ["La", 0.8433, 0.7868, 0.7763], ["N", 0.0029, 0.6074, 0.9131], ["O", 0.208, 0.2182, 0.7304], ["Hf", 0.5113, 0.1493, 0.8244], ["N", 0.2065, 0.8714, 0.6367], ["Hf", 0.1245, 0.0729, 0.8204], ["N", 0.5261, 0.1798, 0.8681], ["N", 0.0055, 0.014, 0.6374], ["Hf", 0.0436, 0.2419, 0.865], ["N", 0.438, 0.9888, 0.961], ["O", 0.4796, 0.1638, 0.7813], ["Hf", 0.3508, 0.2349, 0.7595], ["Hf", 0.4854, 0.472, 0.8185], ["Hf", 0.8215, 0.1201, 0.8133], ["N", 0.5155, 0.4954, 0.6864], ["Hf", 0.8211, 0.4712, 0.8092], ["O", 0.3616, 0.7338, 0.7684], ["Hf", 0.8331, 0.4932, 0.9381], ["O", 0.5326, 0.5286, 0.96], ["N", 0.7816, 0.4982, 0.769], ["O", 0.6276, 0.7957, 0.857], ["N", 0.0569, 0.8092, 0.754], ["Hf", 0.2952, 0.0777, 0.8746], ["O", 0.0182, 0.4983, 0.6364], ["Hf", 0.483, 0.1457, 0.7108], ["La", 0.8321, 0.8034, 0.867], ["Hf", 0.6467, 0.5242, 0.719], ["O", 0.05, 0.0118, 0.9626], ["La", 0.2711, 0.9026, 0.7782], ["O", 0.6413, 0.3147, 0.9617], ["La", 0.9923, 0.5734, 0.7377], ["N", 0.6384, 0.6016, 0.8987], ["O", 0.8171, 0.1613, 0.6329], ["N", 0.839, 0.5889, 0.7003], ["La", 0.6886, 0.9064, 0.7219], ["O", 0.1819, 0.0742, 0.7789], ["N", 0.1626, 0.1463, 0.8628], ["O", 0.846, 0.6709, 0.6348], ["O", 0.3106, 0.039, 0.7355], ["N", 0.5379, 0.3175, 0.735], ["O", 0.8237, 0.5532, 0.8537], ["O", 0.4446, 0.7648, 0.9001], ["La", 0.0002, 0.2309, 0.7311], ["N", 0.8448, 0.6678, 0.9572], ["La", 0.6066, 0.9865, 0.8744], ["O", 0.1668, 0.3115, 0.9589], ["Hf", 0.6356, 0.4067, 0.8722], ["O", 0.3524, 0.1517, 0.6801], ["N", 0.866, 0.8916, 0.9162], ["Hf", 0.7048, 0.7089, 0.9361], ["O", 0.3688, 0.6545, 0.6337], ["O", 0.6877, 0.3584, 0.91], ["N", 0.9151, 0.9801, 0.7384], ["O", 0.8366, 0.1058, 0.8568], ["Hf", 0.6887, 0.2792, 0.7588], ["Hf", 0.5005, 0.3387, 0.6572], ["O", 0.9602, 0.8864, 0.8226], ["La", 0.0654, 0.6406, 0.8639], ["N", 0.0364, 0.2106, 0.8166], ["Hf", 0.5405, 0.6676, 0.6614], ["O", 0.1303, 0.441, 0.7569], ["O", 0.0323, 0.5872, 0.8121], ["N", 0.3838, 0.5756, 0.8326], ["O", 0.444, 0.726, 0.6904], ["N", 0.7428, 0.8104, 0.6793], ["O", 0.6303, 0.8197, 0.9601], ["Hf", 0.464, 0.6078, 0.8756], ["O", 0.6096, 0.0381, 0.9194], ["La", 0.8341, 0.337, 0.6677], ["La", 0.2166, 0.6779, 0.6627], ["O", 0.5146, 0.5054, 0.632], ["O", 0.1393, 0.5415, 0.7021], ["N", 0.2987, 0.0323, 0.8286]]}, "definitions": "The barrier for holes is the channel's valence edge less the insulator's, and that for electrons is the insulator's conduction edge less the channel's. By our own rule, the glass's valence edge passes over one filled level for every 20 anions, which in oxides usually puts it 0.2 to 0.7 eV under the highest, and with nitrogen can put it further. Its conduction edge passes over up to as many empty levels that are spread over fewer than ten atoms.", "run_times": ["r²SCAN and HSE06 on the channel's crystal (4 atoms): 11 s on 16 vCPUs (Intel Xeon).", "melt, quench and vibrations of the glass with PET-MAD, 6 runs (98 atoms): 682 to 764 s each on 4 vCPUs (Intel Xeon).", "r²SCAN relaxation of the glass in the DFT code, 6 runs (98 atoms): 229 to 526 s each on 16 vCPUs (Intel Xeon).", "levels of the glass in the DFT code, once with HSE06 and twice with dielectric-dependent PBE0, 6 runs (98 atoms): 646 to 1,041 s each on 16 vCPUs (Intel Xeon).", "melt and quench of the insulator on the channel with PET-MAD, 10 runs (278 atoms): 1,190 to 1,556 s each on 16 vCPUs (AMD EPYC).", "r²SCAN relaxation of the stack in the DFT code, 10 runs (368 atoms): 629 to 1,324 s each on 16 vCPUs (AMD EPYC, Intel Xeon)."]}